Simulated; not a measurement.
{"formula": "Ba4OSe3", "space_group": "Pmm2", "property": "spin–orbit splittings at the band edges", "method": {"name": "r²SCAN with spin–orbit coupling", "program": "dft", "known_error": "In our tests on 11 semiconductors with no atom heavier than tellurium, r²SCAN's split-off energies were typically 5% under the measured ones (in Carrier and Wei, arXiv:cond-mat/0403409), while its gaps are usually too narrow, and its spin splittings have had only one test against measurement (Sakano et al., arXiv:1205.3005)."}, "notes": ["The bands, and so the gap, were made self-consistent with spin–orbit coupling, with no atom moved.", "The remaining notes are on the crystal's structure and ground state.", "The gap in r²SCAN+rVV10 is typically 20 to 30% too narrow, by our tests."], "structure": {"cell": {"a": 4.442, "b": 9.029, "c": 6.563}, "sites": [["Ba", "1a", 0, 0, 0], ["Ba", "1b", 0, 0.5, 0.0693], ["Ba", "2h", 0.5, 0.2184, 0.5637], ["O", "1a", 0, 0, 0.6225], ["Se", "1b", 0, 0.5, 0.5705], ["Se", "2h", 0.5, 0.2449, 0.0714]], "relaxed_in": "r²SCAN+rVV10", "starting_structure": "a calculated one from the Open Quantum Materials Database"}, "values": {"r²SCAN_gap_without_the_coupling_eV": 2.26, "r²SCAN_gap_with_the_coupling_eV": 2.2, "valence_top_at": "Γ", "conduction_bottom_at": "Γ", "valence_spin_splitting_meV": 0, "valence_spin_splitting_coefficient_α_eV_Å": 0.17, "conduction_spin_splitting_meV": 0, "conduction_spin_splitting_coefficient_α_eV_Å": "under 0.05"}, "ground_state": {"method": "r²SCAN+rVV10", "program": "dft", "energy_above_hull_meV_per_atom": 119, "magnetic_order": "none"}, "notes_on_the_results": {"notes": ["Without the coupling, neither edge is a threefold level that lies clear of the other bands, so no split-off energy is given.", "Spins at the valence edge: the band's two branches lie within 1 meV of each other. Near Γ they part by 2αk, with a linear coefficient α of 0.17 eV Å along [1 0 0] and next to nothing across it. The spins keep mostly to one axis, along [0 1 0]. Their component along it makes up 98% of their squared length, with each direction of k weighted by its splitting squared. Rashba's pattern makes up 65% of the spins' squared length, with the same weights.", "Spins at the conduction edge: the band's two branches lie within 1 meV of each other. Near Γ they have no splitting that is linear in k, or one with a coefficient under 0.05 eV Å.", "The remaining notes are on the crystal's structure and ground state.", "The crystal's relaxation began in space group Pm with 8 atoms in the primitive cell, and ended within 0.03 Å of the higher symmetry of space group Pmm2."]}, "run_times": {"this_property": ["r²SCAN single point, 2 runs (8 atoms): 9 s (36 k-points) and 21 s (144 k-points) on 4 vCPUs (AMD EPYC).", "r²SCAN single point with band energies, 2 runs (8 atoms, 36 k-points): 14 s (bands at 13 k-points) and 26 s (bands at 99 k-points) on 4 vCPUs (AMD EPYC).", "r²SCAN+SOC single point with band energies (8 atoms, 36 k-points, with a search for the band edges over many further k-points): 40 s on 16 vCPUs (AMD EPYC).", "Together these used 15 vCPU-minutes."]}}